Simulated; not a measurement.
{"formula": "Y2MnGe4O12", "space_group": "Cmme", "property": "altermagnetism and spin splitting", "method": {"name": "r²SCAN+U (U = 1.7 eV on Mn)", "program": "dft", "known_error": "Its classing of a given order agreed with a second analysis for all 137 antiferromagnets in our tests, and r²SCAN overstated the largest splitting by 40% in the one metal that we set against photoemission (Yang et al., arXiv:2405.12575)."}, "notes": ["These values belong to the calculated collinear order, which may well not be the real one, and another order would have others.", "The remaining notes are on the crystal's structure and ground state.", "In our tests on oxides of divalent Mn or Ni, the gap in r²SCAN with a U was mostly too narrow, by up to 1.8 eV.", "r²SCAN+U can choose the wrong magnetic order, or give one to a crystal that really has none."], "caution": "Some of these results are doubtful; see the notes after them.", "values": {"is_altermagnet": true, "largest_spin_moment_within_a_sphere_μB": 4.23, "wave_type": "d", "mean_splitting_in_the_top_1_eV_of_filled_states_eV": 0.009, "mean_splitting_in_the_bottom_1_eV_of_empty_states_eV": 0.02, "largest_splitting_in_those_filled_states_eV": 0.035, "is_clearly_below_other_sorts_of_order": false, "best_other_order_less_best_altermagnet_meV_per_magnetic_atom": -0.1}, "structure": {"cell": {"a": 13.959, "b": 14.108, "c": 4.985}, "sites": [["Y", "4a", 0.25, 0, 0], ["Y", "4e", 0.25, 0.25, 0], ["Mn", "4c", 0, 0, 0], ["Ge", "16o", 0.1126, 0.1345, 0.4934], ["O", "8m", 0, 0.1323, 0.6619], ["O", "8n", 0.1242, 0.25, 0.3319], ["O", "16o", 0.1149, 0.0529, 0.2372], ["O", "16o", 0.1966, 0.1328, 0.7493]], "relaxed_in": "r²SCAN+U (U = 1.7 eV on Mn)", "starting_structure": "a calculated one from the Materials Project"}, "ground_state": {"method": "r²SCAN+U", "program": "dft", "energy_above_hull_meV_per_atom": 6, "magnetic_order": "antiferromagnetic", "kind_of_order_is_decided_in_this_method": false}, "notes_on_the_results": {"notes": ["In the calculated order, spins are parallel out to 4.98 Å, and opposed in all of the Mn–Mn pairs at 6.98 Å and in all at 7.05 Å. The real crystal's pattern can be another.", "It is an altermagnet, of d-wave type. No translation or inversion takes one spin's atoms to the other's, but a twofold rotation does. So the two spins' bands are split, with a sign that changes across two surfaces through Γ. Of the orders that were searched, the best that isn't an altermagnet lies within 0.5 meV per Mn of it, which is too close to rank. That compares the best order of each sort on the structure and k-points of the search's rougher runs, and so leaves out what each gains by relaxing. An order that alternates from cell to cell is no altermagnet. For each of the 5 distinct ways to double the cell, the one that is most like this order was also run, with no atom moved from this order's own relaxed structure. The lowest of those, which alternates across the (001) planes, lies within 0.5 meV per Mn of it, which is too close to rank. The energy that is given for the best other order counts the lowest of the doubled cells too.", "The splittings leave out spin–orbit coupling, and are between each band and the same band of the other spin at its k-point. A mean splitting is over a mesh of 251 k-points that is skewed to keep off the planes where symmetry allows no splitting. The largest splitting found in the top 1 eV of the filled states is 0.035 eV, between −0.07 and −0.03 eV from the valence top, at a point near k = (0.18, 0.56, 0.38). Bands are paired in order of energy, which understates a splitting where they cross. Here k is in the reciprocal axes of the conventional cell.", "The remaining notes are on the crystal's structure and ground state.", "The magnetic order is undecided, since the lowest states are too close to rank with confidence.", "The gap depends on the order: in r²SCAN+U and on the same k-points, another state, with a net moment of 5.0 μB per formula unit, has a gap that is 0.06 eV narrower."]}, "run_times": {"this_property": ["r²SCAN+U single point with band energies (38 atoms, 80 k-points, bands at 125 k-points, spin-polarised): 67 s on 16 vCPUs (AMD EPYC).", "r²SCAN+U single point, 6 runs (spin-polarised): from 29 s (38 atoms, 64 k-points) to 76 s (76 atoms, 32 k-points) on 16 vCPUs (AMD EPYC), summing to 5.3 min.", "Together these used 1.7 vCPU-hours."]}}